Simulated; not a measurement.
{"formula": "Ca3ZnAl", "space_group": "Cmcm", "property": "orbital make-up of the electronic states", "method": {"name": "r²SCAN, with Löwdin's projections of the states", "program": "our DFT code", "known_error": "In our tests on 61 crystals, our DFT code and VASP agreed within 0.05 eV on a centre and 1 point on a share nine times in ten, but another choice of orbitals often changes a share by 10 to 60% of itself, and typically moves a centre by 0.1 eV, or by 0.3 for an early metal's d and 0.7 for a metal's p."}, "notes": ["Our DFT code projects the states on free atoms' orbitals, made orthogonal by Löwdin's method, and our own script averages over energy, so counts and shares are approximate.", "A shell's centre is the mean energy of the middle 80% of its filled states, over all its element's atoms, and its marks are the means around their 10% and 90% points. Its count includes its share of the bonds, so a formally empty shell has one too.", "In our tests against measurement (in arXiv:1505.05245 and arXiv:2007.11150), r²SCAN put the d states of Zn and Cd 1.6 to 3.2 eV too high.", "Energies are from the Fermi level, and states are counted down to −17 eV. A shell may have gaps between its marks, so its centre is a mean and needn't be a level. Weight in a distant band can pull a mark far out, and the centre too.", "Densities of states are of both spins, and are converged to about 5%, except beside narrow peaks and in dips. Those at the Fermi level are averaged over about 0.1 eV, so beside a steep edge they take in its tail.", "The rest of the states lies in shells that aren't named, such as most elements' outer s, or in no orbital, as between the atoms. Most metals' empty p shells aren't projected on, so their neighbours' counts and shares take in part of that weight.", "The empty d shell of Ca is projected on for the shares, and not for the counts.", "The d shell of Ca is wide enough to take in part of the neighbours' states, so its weight at the Fermi level can be too high."], "structure": {"cell": {"a": 5.276, "b": 20.56, "c": 5.282}, "sites": [["Ca", "4c", 0, 0.0739, 0.25], ["Ca", "4c", 0, 0.2496, 0.25], ["Ca", "4c", 0, 0.425, 0.25], ["Zn", "4c", 0, 0.661, 0.25], ["Al", "4c", 0, 0.8396, 0.25]], "relaxed_in": "r²SCAN", "starting_structure": "a calculated one from the Alexandria database"}, "values": {"filled_shells": {"Zn 3d": {"electrons_per_atom": 10.0, "centre_eV": -7.15, "lower_mark_eV": -7.2, "upper_mark_eV": -7.1}, "Al 3p": {"electrons_per_atom": 3.5, "centre_eV": -1.16, "lower_mark_eV": -3.2, "upper_mark_eV": -0.3}}, "states_at_the_fermi_level_per_eV_per_atom": 0.58, "mean_states_per_eV_per_atom_in_ranges_from_the_fermi_level": {"−1.5 to 0 eV": 0.67, "−0.3 to 0 eV": 0.71, "0 to 0.3 eV": 0.45, "0 to 1.5 eV": 0.62}, "shares_at_the_fermi_level_percent": {"Ca 3d": 49, "Al 3p": 26, "the rest": 25}, "states_at_the_fermi_level_per_eV_per_atom_of_its_element": {"Ca 3d": 0.47, "Zn 3d": 0.008, "Al 3p": 0.74}}, "ground_state": {"method": "r²SCAN", "program": "our DFT code", "energy_above_hull_meV_per_atom": 41, "magnetic_order": "none"}, "notes_on_the_results": {"notes": ["Within 1.5 eV of the Fermi level the density of states, per eV and atom and averaged over about 0.1 eV, is highest (1.01) at +1.40 eV. Within 1.5 eV of the Fermi level it is lowest (0.33) at +0.30 eV."]}, "run_times": {"this_property": ["Our DFT code, r²SCAN single point with density of states, 2 runs (10 atoms, 7×7×7 k-mesh, 13×13×13 k-mesh for the density of states): 32 to 41 s each on 16 vCPUs (AMD EPYC).", "Of these, the runs added for the analysis of the shells (methods run: r²SCAN) used 11 vCPU-minutes.", "Of these, the runs added for the analysis of the Fermi level (methods run: r²SCAN) used 8.5 vCPU-minutes.", "A calculation may also rest on runs that weren't added for it."]}}